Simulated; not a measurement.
{"formula": "Zr4FePt", "space_group": "I422", "property": "optical response and colour of a metal", "method": {"name": "r²SCAN", "program": "dft", "known_error": "In our tests on 21 metals, its reflectance near 633 nm missed the measured one by 4 percentage points in the median, but by 19 to 28 in copper, TiN and AuAl₂, and in an earlier test by 38 in VN."}, "notes": ["The spectrum is that of independent particles, without local fields or spin–orbit coupling. The free electrons' damping isn't calculated, but taken as 0.1 eV. The transitions between bands are smeared by 0.1 eV, and their lifetimes, which would smooth peaks and dips, are left out.", "A reflectance is a flat surface's at normal incidence, and the colour is that of its mirror reflection in daylight. They and ε are means over polarisations. The film is free-standing and has that mean ε, and the sunlight is AM1.5G. The sphere is far smaller than the wavelength, and a value for a range is a mean over photon energy.", "These are the figures of the magnetic order that is given, and can change much with that order. The plasma energy and colour can be far off if the moments are false.", "The lowest plasmon is taken as the first energy at which ε₁ rises through zero with an ε₂ under 2, or under 5 if that zero is sharp. The strongest peak of energy loss can lie far higher. Over 8 eV ε₁ often grazes zero, so the plasmon can be many eV wide, and another zero could have counted. Its energy hasn't been tested against measurement.", "The remaining notes are on the crystal's structure and ground state.", "r²SCAN puts the magnetic metals Cr, Fe and Co too low in energy beside many of their compounds, so one that has been made can seem unstable, most of all where that element is among its competing phases.", "r²SCAN can give a metal moments that are too large, or that the real one lacks, and can choose the wrong order."], "values": {"unscreened_plasma_energy_of_free_electrons_eV": 2.45, "least_unscreened_plasma_energy_over_polarisations_eV": 2.25, "polarisation_of_plasmon_and_onset": "along c", "lowest_plasmon_eV": 15.61, "interband_onset_eV": null, "reflectance_percent": {"450 nm": 54, "550 nm": 59, "633 nm": 61, "650 nm": 62}, "permittivity_at_633_nm": {"ε1": -6.5, "ε2": 22}, "interband_ε2": {"0.5 eV": 121, "0.75 eV": 73, "1 eV": 56, "1.25 eV": 43, "1.5 eV": 30, "2 eV": 22, "3 eV": 14, "5 eV": 10}, "plasmonic_quality_−ε1/ε2_at_633_nm": 0.29, "colour_CIELAB": {"L*": 81, "a*": 1, "b*": 5, "C*": 5}, "sunlight_absorbed_by_an_opaque_piece_percent": 36, "daylight_through_a_10_nm_film_percent": 23, "width_of_hyperbolic_range_eV": 0.0, "absorption_of_a_small_sphere_in_water_um2_per_um3": {"400 to 700 nm": 16, "700 to 1350 nm": 4.0}, "mean_interband_ε2_from_800_to_2500_nm": 60}, "structure": {"cell": {"a": 6.697, "c": 5.312}, "sites": [["Zr", "8j", 0.1611, 0.6611, 0.25], ["Fe", "2a", 0, 0, 0], ["Pt", "2b", 0, 0, 0.5]], "relaxed_in": "r²SCAN", "starting_structure": "a calculated one, made by putting other elements into a structure from the Materials Project or the Crystallography Open Database and relaxing it with the learned potential PET-OMat"}, "ground_state": {"method": "r²SCAN", "program": "dft", "energy_above_hull_meV_per_atom": 60, "magnetic_order": "ferromagnetic"}, "notes_on_the_results": {"notes": ["The free electrons' plasma energy is 2.45 eV (2.2 across c and 2.8 along c). The plasmon is given for light polarised along c, where the crystal conducts best. That polarisation's ε₁ first rises through zero at 8.57 eV, but with an ε₂ of 2.4 that is too damped to count as a plasmon. With such a loss a zero counts only if its width is under a fifth of its energy, and this one's width is 3.28 eV. The lowest zero that is sharp, or has little loss, is the plasmon at 15.61 eV.", "For light polarised along c, the ε₂ of the transitions between bands is already over 1 at 0.3 eV, the lowest energy that is looked at, so no onset is given. A clear window, in which it stays under 1 just above the plasmon, is looked for only where the plasmon lies under 5 eV.", "At 633 nm, depending on the polarisation, it reflects 61% across c and 63% along c, a contrast of 2 points.", "The absorption of a small sphere of it in water has no strong, clear peak between 0.5 and 5 eV, but rises to 50 μm² per μm³ by 5 eV. The sphere's plasmon needs ε₁ near −3.5 and a small ε₂.", "From 4.02 eV to 4.28 eV, ε₁ is negative for one polarisation and positive for another, and that is the widest of several such stretches. But to count as hyperbolic it has to be larger in size than ε₂ in both, and no such range is 0.05 eV wide. Within that stretch it comes nearest at 4.08 eV, where ε is 0.10 + 8.9i across c and −1.7 + 10i along c."]}, "run_times": {"this_property": ["r²SCAN single point with independent-particle optics (6 atoms, 768 k-points, 384-point k-mesh for the optics, 109 bands, k·p interpolation between the k-points, spin-polarised): 1.9 min on 4 vCPUs (AMD EPYC)."]}}